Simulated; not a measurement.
{"formula": "Gd3Bi5O12", "space_group": "I-43m", "property": "lattice thermal conductivity", "of": {"temperature_K": 300}, "method": {"name": "the phonons' Boltzmann equation with three-phonon, four-phonon and isotope scattering but none by spins, and wave-like tunnelling between branches, on forces from r²SCAN", "program": "The DFT code, phono3py 4.13 and FourPhonon 1.3, with our own scripts for the force constants", "known_error": "In our test of r²SCAN near 300 K on 7 crystals with such strongly damped phonons, it was typically a factor of 1.4 from the measured value, and mostly too low. None of those was a metal or a magnet, or held hydrogen."}, "notes": ["The crystal is taken as perfectly ordered, and any mixing of its elements on one kind of site, as in a solid solution, would usually lower the conductivity, and greatly if their masses differ widely.", "The conductivity is a mean over directions, for the perfect lattice as it is at 0 K, whether or not that survives to this temperature.", "The force constants were fitted to the forces in 36 randomly displaced supercells, with Born charges found by perturbation theory with PBEsol, on the crystal as relaxed in that.", "The strongest bonds set the cubic forces' share, which says little of a loosely held atom.", "The carriers' medians are weighted by the heat that each mode carries, and that of the free path needn't be the product of the other two. These medians follow whichever modes still carry the heat, so more scattering can raise them.", "Branches are counted from the lowest at each wavevector.", "The phonons' mesh has 125 wavevectors, and a listed mode's share of the heat is that of all its equivalent wavevectors together. The modes nearest Γ also stand for the longer waves that the mesh misses, so their shares, and those of the lowest frequencies, depend on the mesh.", "Tunnelling between branches is in the conductivity, and is left out of the shares of the heat and of the medians.", "The grains' walls are taken to scatter every phonon.", "An element's sites are numbered in the order in which the structure lists them.", "The heat capacity and the diffusivity too are the vibrations' alone.", "Wavevectors q are in the reciprocal axes of the conventional cell.", "The vibrations are calculated without spin–orbit coupling, which can shift them with such heavy atoms.", "The remaining notes are on the crystal's structure and ground state.", "With spin–orbit coupling a gap in r²SCAN is usually too narrow, so it needn't be nearer the real one than the gap without.", "r²SCAN can choose the wrong magnetic order, or give one to a crystal that really has none."], "caution": "Some of these results are doubtful; see the notes after them.", "structure": {"cell": {"a": 11.077}, "sites": [["Gd", "12d", 0.25, 0.5, 0], ["Bi", "8c", 0.24, 0.24, 0.24], ["Bi", "12e", 0.2811, 0, 0], ["O", "24g", 0.1048, 0.1048, 0.395], ["O", "24g", 0.1374, 0.1374, 0.6561]], "relaxed_in": "r²SCAN", "starting_structure": "a guess, made by putting other elements into a known structure and scaling its cell"}, "values": {"conductivity_W_per_m_K": 1.4, "isotopically_pure_conductivity_W_per_m_K": 1.4, "conductivity_in_100_nm_grains_W_per_m_K": 1.0, "frequency_below_which_heat_is_carried_in_100_nm_grains_cm-1": {"50%": 31, "90%": 180}, "percent_of_heat_by_the_lowest_three_branches_in_100_nm_grains": 76, "lattice_thermal_diffusivity_mm2_per_s": 0.68, "isochoric_heat_capacity_MJ_per_m3_K": 2.04, "heat_carriers": {"median_free_path_nm": 36, "median_speed_km_per_s": 2.1, "median_lifetime_ps": 19, "percent_of_heat_capacity_that_carries_half_the_heat": 0.29}, "frequency_below_which_heat_is_carried_cm-1": {"50%": 31, "90%": 103}, "percent_of_heat_by_frequency_cm-1": {"0 to 25": 37, "25 to 50": 47, "50 to 75": 4, "75 to 100": 2, "100 to 125": 1, "125 to 150": 1, "150 to 175": 1, "175 to 200": 1, "200 to 225": 1, "225 to 250": 1, "over 250": 4}, "percent_of_heat_by_branch": {"1": 19, "2": 38, "3": 27, "4": 0, "5": 1, "6": 0, "7 to 120": 15}, "modes_that_carry_the_most_heat": [{"branch": 2, "at": "q = (1/5, 1/5, 0)", "equivalent_wavevectors": 12, "frequency_cm-1": 20, "speed_km_per_s": 2.2, "lifetime_ps": 52, "percent_of_heat": 26.3}, {"branch": 3, "at": "q = (1/5, 1/5, 0)", "equivalent_wavevectors": 12, "frequency_cm-1": 31, "speed_km_per_s": 3.4, "lifetime_ps": 19, "percent_of_heat": 23.6}, {"branch": 1, "at": "q = (1/5, 1/5, 0)", "equivalent_wavevectors": 12, "frequency_cm-1": 17, "speed_km_per_s": 1.9, "lifetime_ps": 19, "percent_of_heat": 7.5}, {"branch": 2, "at": "q = (2/5, 1/5, 1/5)", "equivalent_wavevectors": 24, "frequency_cm-1": 31, "speed_km_per_s": 1.7, "lifetime_ps": 14, "percent_of_heat": 6.5}, {"branch": 1, "at": "q = (2/5, 1/5, 1/5)", "equivalent_wavevectors": 24, "frequency_cm-1": 31, "speed_km_per_s": 1.9, "lifetime_ps": 11, "percent_of_heat": 6.5}, {"branch": 3, "at": "q = (2/5, 0, 0)", "equivalent_wavevectors": 6, "frequency_cm-1": 43, "speed_km_per_s": 2.7, "lifetime_ps": 7.3, "percent_of_heat": 2.4}, {"branch": 2, "at": "q = (3/5, 1/5, 0)", "equivalent_wavevectors": 24, "frequency_cm-1": 38, "speed_km_per_s": 1.6, "lifetime_ps": 6.0, "percent_of_heat": 2.2}, {"branch": 2, "at": "q = (2/5, 0, 0)", "equivalent_wavevectors": 6, "frequency_cm-1": 24, "speed_km_per_s": 1.9, "lifetime_ps": 9.8, "percent_of_heat": 1.6}], "heat_capacity_weighted_anharmonic_linewidth_percent_of_frequency": 4.7, "cubic_forces_at_classical_thermal_displacements_percent_of_harmonic": 16, "four_phonon_percent_of_heat_carrying_phonons_scattering": 8, "tunnelling_percent_of_conductivity": 30}, "ground_state": {"method": "r²SCAN", "program": "dft", "energy_above_hull_meV_per_atom": 0, "magnetic_order": "ferrimagnetic", "kind_of_order_is_decided_in_this_method": false}, "notes_on_the_results": {"notes": ["The forces are those of the ferrimagnetic state that was calculated, at 0 K. Its spins then have less symmetry than the crystal, so the fit averages the force constants over their domains, and misses the harmonic forces by 0.2%. Heat that the spins carry is left out, and so is their scattering of phonons. That scattering would lower the lattice's part, above all where the spins are disordered. In our test at 300 K, MnF₂, MnO and MnTe, and NiO and Fe₂O₃ with a U, came out at 0.7 to 1.4 times their measured conductivities, but Cr₂O₃ at 3.4 times.", "The conductivity would be 7% higher without four-phonon scattering, and 1% higher in the relaxation-time approximation.", "Our own correction for the longest sound waves, which phono3py's mesh samples poorly, gives 18% of the conductivity.", "Tunnelling isn't calculated again for the mean values without four-phonon scattering, with one isotope of each element and in grains, but is held at 0.41 W/(m K).", "By the fitted force constants, the lowest optical mode at Γ is 54 cm⁻¹, with 62% of its kinetic energy on Bi (53% on Bi2) and 30% on Gd; and the lowest mode of the waves that double the cell, at N, is 34 cm⁻¹, moving the atoms mostly across the wavevector, with 62% of its kinetic energy on Bi (41% on Bi2 and 21% on Bi1), 27% on Gd and 11% on O. Under 40 cm⁻¹ the fit can be off by tens of cm⁻¹, and can hide a weak instability.", "At 300 K its phonons are strongly damped. Heat then also shifts their frequencies, which is left out, and can change the value by a third or more.", "A separate calculation of its harmonic spectrum, by frozen waves, found no imaginary mode at its own wavevectors.", "The remaining notes are on the crystal's structure and ground state.", "The magnetic order is undecided, since the lowest states are too close to rank with confidence.", "The gap depends on the order: in r²SCAN and on the same k-points, another state, with opposed spins and no net moment, has a gap that is 0.06 eV wider.", "The ground state's band edges weren't searched for again with spin–orbit coupling, so its gap with that may be too wide.", "Without spin–orbit coupling, a wide gap in r²SCAN of an oxide of Bi is typically within about 10% of the measured edge of absorption."]}, "run_times": {"this_property": ["Drawing of randomly displaced supercells: 3 s on 4 vCPUs (AMD EPYC).", "r²SCAN single point, 40 runs (spin-polarised): from 62 s (160 atoms, 2 k-points) to 4.1 min (200 atoms, 4 k-points) on 16 vCPUs, summing to 79 min.", "PBEsol single point (40 atoms, 3×3×3 k-mesh, spin-polarised): 63 s on 4 vCPUs (AMD EPYC).", "PBEsol single point (40 atoms, 4×4×4 k-mesh, spin-polarised): 41 s on 16 vCPUs (AMD EPYC).", "PBEsol relaxation (40 atoms, 3×3×3 k-mesh, spin-polarised, 6 steps): 45 s on 16 vCPUs (AMD EPYC).", "PBEsol single point with band energies, 4 runs (40 atoms, 4×4×4 k-mesh, spin-polarised): from 66 s to 2.1 min (both of those: bands at 15 k-points) on 16 vCPUs, summing to 5.6 min.", "PBEsol DFPT permittivity and Born charges with their ground state (40 atoms, 3×3×3 k-mesh, 4×4×4 k-mesh for the field's response in a reduced basis, spin-polarised): 8.0 min on 32 vCPUs (AMD EPYC).", "phono3py and FourPhonon, phonon Boltzmann transport with three-phonon scattering and randomly sampled four-phonon processes, after a fit of force constants to given forces (40 atoms, 125 three-phonon q-points): 3.0 min on 16 vCPUs (AMD EPYC).", "Together these used 28 vCPU-hours."]}}